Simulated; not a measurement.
{"formula": "Ho2ZnS4", "space_group": "Pnma", "property": "electronic permittivity and Born charges", "method": {"name": "HSE06 perturbation theory, with the ions held, on the structure from r²SCAN", "program": "our DFT code", "known_error": "In our tests of HSE06 on 19 crystals without moments, the electronic permittivity was typically 2% from the measured one, and at worst 35% too low, but no tested crystal had 4f in the core."}, "notes": ["The indices and the reflectance, at normal incidence, hold well below the gap and above the vibrations, and the polarisability is by Clausius and Mossotti's relation. A single permittivity is a mean over directions, and the single index and the reflectance follow from the mean electronic permittivity. The principal indices are listed lowest first, and the birefringence is their spread.", "Tensors have x along a and y in the plane of a and b, and a Born tensor is that of the atom at its site's listed position, with a row for each direction of the field. An element's sites are numbered in the structure's order.", "The structure's stability wasn't tested in HSE06.", "The remaining notes are on the crystal's structure and ground state.", "Ho is calculated as trivalent, with its 4f electrons held in the core, so their moment and levels are left out. Its PAW file is pslibrary's, regenerated with an added f projector that was set by agreement with VASP.", "The gap in r²SCAN is usually too narrow, but the 4f levels that are left out, above all Pr's and Tb's, can really lie inside a wide gap, and make the real one narrower still."], "caution": "Some of these results are doubtful; see the notes after them.", "values": {"electronic_permittivity": 5.23, "refractive_index": 2.29, "principal_refractive_indices": [2.279, 2.291, 2.291], "birefringence": 0.012, "reflectance_below_the_gap": 0.153, "electronic_polarisability_Å3_per_formula_unit": 23.1, "electronic_permittivity_tensor": [[5.19, 0, 0], [0, 5.25, 0], [0, 0, 5.25]], "born_charges_e": [{"site": "Ho1", "mean": 3.71, "tensor": [[3.56, -0.6, 0.19], [-0.55, 4.1, -0.49], [0.22, -0.43, 3.46]]}, {"site": "Ho2", "mean": 4.14, "tensor": [[4.51, 0, 0.17], [0, 4.15, 0], [0.1, 0, 3.75]]}, {"site": "Zn", "mean": 1.9, "tensor": [[1.64, 0, 0], [0, 1.73, 0], [0.01, 0, 2.33]]}, {"site": "S1", "mean": -2.45, "tensor": [[-2.79, 0, 0.71], [0, -2.23, 0], [0.7, 0, -2.33]]}, {"site": "S2", "mean": -2.38, "tensor": [[-2.25, 0, -0.04], [0, -2.18, 0], [-0.05, 0, -2.7]]}, {"site": "S3", "mean": -2.46, "tensor": [[-2.33, 0.19, -0.29], [0.15, -2.78, 0.61], [-0.31, 0.63, -2.26]]}]}, "structure": {"cell": {"a": 13.429, "b": 7.833, "c": 6.285}, "sites": [["Ho", "4a", 0, 0, 0], ["Ho", "4c", 0.2339, 0.25, 0.4948], ["Zn", "4c", 0.4082, 0.25, 0.9113], ["S", "4c", 0.0696, 0.25, 0.7427], ["S", "4c", 0.4098, 0.25, 0.2741], ["S", "8d", 0.1681, 0.5143, 0.2448]], "relaxed_in": "r²SCAN", "starting_structure": "a calculated one from the Materials Project"}, "ground_state": {"method": "r²SCAN", "program": "our DFT code", "energy_above_hull_meV_per_atom": 16, "magnetic_order_without_4f_moments": "none"}, "notes_on_the_results": {"notes": ["The field's k-mesh was a little too coarse. So HSE06's response is corrected by two thirds of the change that r²SCAN shows from that mesh to a converged one, since HSE06's electronic permittivity changed by about that share in our tests. Uncorrected, the mean electronic permittivity is 5.12.", "The remaining notes are on the crystal's structure and ground state.", "Learned potentials relaxed some other structures of this formula and put them higher, and DFT didn't calculate them, so one may still be lower."]}, "run_times": {"this_property": ["Our DFT code, HSE06 single point (28 atoms, 8 k-points): 4.0 min on 16 vCPUs (Intel Xeon).", "Our DFT code, HSE06 DFPT permittivity and Born charges with their ground state (28 atoms, 8 k-points): 30 min on 32 vCPUs (Intel Xeon).", "Our DFT code, r²SCAN DFPT permittivity and Born charges with their ground state, 2 runs (28 atoms): 68 s (8 k-points) and 6.0 min (24 k-points, 192-point k-mesh for the field's response in a reduced basis) on 16 vCPUs (AMD EPYC).", "Together these used 19 vCPU-hours."]}}